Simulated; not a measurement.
{"formula": "C2H3InO5", "space_group": "I-42d", "property": "dielectric response", "method": {"name": "r²SCAN perturbation theory for the field, and r²SCAN+rVV10 finite displacements for the vibrations, at 0 K", "program": "dft"}, "notes": ["Harmonic stretches of bonds to H lie several per cent above the real ones.", "Any group that turns in the real crystal, and would add to the static permittivity, is held here in one orientation.", "The indices and the reflectance, at normal incidence, hold well below the gap and above the vibrations, and the polarisability is by Clausius and Mossotti's relation. A single permittivity is a mean over directions, and the single index and the reflectance follow from the mean electronic permittivity. The principal indices are listed lowest first, and the birefringence is their spread.", "Tensors have x along a and y in the plane of a and b, and a Born tensor is that of the atom at its site's listed position, with a row for each direction of the field. An element's sites are numbered in the structure's order.", "The listed frequencies are harmonic, at Γ and transverse, with each degenerate set given once. Stability away from Γ wasn't calculated.", "The static permittivity is for a cell that keeps its shape, so it leaves out any part from a piezoelectric strain.", "The remaining notes are on the crystal's structure and ground state.", "The gap in r²SCAN+rVV10 is typically 20 to 30% too narrow, by our tests."], "caution": "Some of these results are doubtful; see the notes after them.", "values": {"static_permittivity": 5.66, "electronic_permittivity": 2.64, "ionic_permittivity": 3.02, "refractive_index": 1.63, "principal_refractive_indices": [1.613, 1.613, 1.651], "birefringence": 0.038, "reflectance_below_the_gap": 0.057, "electronic_polarisability_Å3_per_formula_unit": 9.82, "static_permittivity_tensor": [[5.58, 0, 0], [0, 5.58, 0], [0, 0, 5.82]], "electronic_permittivity_tensor": [[2.6, 0, 0], [0, 2.6, 0], [0, 0, 2.73]], "born_charges_e": [{"site": "In", "mean": 3.42, "tensor": [[3.44, 0, 0], [0, 3.6, -0.11], [0, 0.57, 3.23]]}, {"site": "H1", "mean": 0.52, "tensor": [[0.72, 0, 0], [0, 0.41, 0.08], [0, 0.11, 0.41]]}, {"site": "H2", "mean": 0.11, "tensor": [[-0.01, -0.01, -0.05], [0.01, 0.14, -0.01], [0.02, -0.01, 0.21]]}, {"site": "C", "mean": 1.44, "tensor": [[1.72, -0.59, 1.23], [-0.4, 0.72, -0.85], [0.57, -0.72, 1.88]]}, {"site": "O1", "mean": -1.53, "tensor": [[-1.41, 0, 0], [0, -1.56, -0.58], [0, -0.55, -1.62]]}, {"site": "O2", "mean": -1.38, "tensor": [[-1.28, -0.46, -0.92], [-0.1, -0.98, -0.7], [-0.14, -0.7, -1.87]]}, {"site": "O3", "mean": -1.38, "tensor": [[-2.14, 0.21, -0.32], [0.45, -0.77, 0.28], [-0.61, 0.24, -1.22]]}], "infrared_active_frequencies_cm-1": [31, 73, 77, 82, 107, 108, 123, 133, 138, 166, 181, 191, 204, 228, 248, 250, 253, 260, 273, 282, 330, 346, 362, 399, 527, 573, 640, 651, 801, 805, 811, 990, 995, 1082, 1084, 1085, 1362, 1366, 1370, 1397, 1398, 1404, 1574, 1577, 1623, 3035, 3036, 3038, 3620], "permittivity_that_each_adds": [0.25, 0.08, 0.05, 0.1, 0.03, 0.02, 0.04, 0.02, 0.04, 0.6, 0.07, 0.4, 0.0, 0.01, 0.49, 0.0, 0.05, 0.04, 0.15, 0.0, 0.04, 0.04, 0.03, 0.02, 0.05, 0.03, 0.04, 0.02, 0.01, 0.01, 0.01, 0.04, 0.04, 0.0, 0.0, 0.0, 0.03, 0.01, 0.0, 0.0, 0.0, 0.01, 0.07, 0.05, 0.02, 0.0, 0.0, 0.0, 0.01], "other_optical_frequencies_cm-1": [28, 61, 72, 98, 103, 126, 132, 136, 161, 168, 171, 192, 213, 228, 244, 257, 264, 273, 293, 302, 330, 352, 364, 376, 389, 524, 655, 799, 805, 815, 1020, 1083, 1085, 1086, 1366, 1377, 1380, 1394, 1399, 1405, 1561, 1580, 1648, 3037, 3040, 3040, 3621, 3627], "highest_polar_longitudinal_frequency_cm-1": 3627}, "structure": {"cell": {"a": 12.297, "c": 6.15}, "sites": [["In", "8d", 0.1444, 0.25, 0.125], ["H", "8d", 0.8804, 0.25, 0.125], ["H", "16e", 0.0624, 0.1238, 0.6654], ["C", "16e", 0.0093, 0.6436, 0.4856], ["O", "8d", 0.8013, 0.25, 0.125], ["O", "16e", 0.0025, 0.1869, 0.9482], ["O", "16e", 0.1009, 0.6213, 0.5656]], "relaxed_in": "r²SCAN+rVV10", "starting_structure": "a measured one from the Crystallography Open Database"}, "ground_state": {"method": "r²SCAN+rVV10", "program": "dft", "energy_above_hull_meV_per_atom": 96, "magnetic_order": "none"}, "notes_on_the_results": {"notes": ["Of the 3.02 that the ions add to the mean permittivity, 0.60 comes from the vibration at 166 cm⁻¹ (kinetic energy 66% O, 14% C and 12% In), 0.49 from that at 248 cm⁻¹ (54% O, 19% C and 19% In) and 0.40 from that at 191 cm⁻¹ (48% O, 33% In and 14% C). The lowest vibration that adds 0.1 or more is at 31 cm⁻¹ (52% In and 38% O), and adds 0.25. The polar vibrations' mean frequency, weighted by what each adds and taken over inverse squares, is 91 cm⁻¹.", "The lowest optical vibration's kinetic energy is 50% In and 43% O, and the highest one's 94% H.", "The lowest vibration at Γ, at 28 cm⁻¹, is too near zero to tell whether the crystal would distort."], "on_the_method": {"known_error": "In our tests against measurements, in r²SCAN, electronic permittivities of main-group and closed-shell compounds were typically 4% too high (65 crystals), and static ones under 20 were 4% off (85, mostly measured at room temperature), but no tested crystal was molecular or hydrogen-bonded."}}, "run_times": {"this_property": ["r²SCAN+rVV10 finite-difference Γ-point phonons with their ground state (44 atoms, 24 k-points): 5.9 min on 16 vCPUs (Intel Xeon).", "r²SCAN DFPT permittivity and Born charges with their ground state (44 atoms, 24 k-points, further k-points of its own for the field's response): 24 s on 16 vCPUs (Intel Xeon).", "Together these used 1.7 vCPU-hours."]}}